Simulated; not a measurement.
{"case": "Bi in place of Ge or Si at the interface of Si₀.₇₅Ge₀.₂₅ on Si(001)", "method": "The results below are calculated by density functional theory, and not measured. Each follows the name of its functional. The learned potential PET-MAD relaxed 172 starting structures. From its lowest and displacements of the best, r²SCAN in our DFT code (PAW, 500 eV, Gaussian smearing of 0.1 eV) relaxed 23 to 0.02 eV/Å on a shifted 3×3 k-mesh, and gave the listed sites' values on 7×7. The cell keeps the clean superlattice's size. HSE06, also in our DFT code, ran on the whole cell at r²SCAN's structures. Its value is its difference from r²SCAN on 3×3, added to r²SCAN's. Taking that on 2×2 instead moves the energies and shifts that are given by up to 0.01 eV. Band edges are the bulk crystal's in the same functional, placed in the cell by the potential at its atoms. For the lower density, only each region's lowest site, and any undistorted rival of a distorted one, were relaxed again by r²SCAN in a wider cell, with spin where they had it and values on 4×4. The meshes leave a change of under about 0.03 eV between the densities unresolved. A site has spin only where a moment is given. Nothing has spin–orbit coupling.", "check_against_measurements": "Eight partition energies, of B, P and As between Si or Ge and SiGe and of Be and Zn at junctions on GaAs and InP, were compared with values worked out from measured concentrations, after scaling to the measured alloy where that differed. r²SCAN had the preferred side right in all eight and missed them by 0.05 eV (root mean square), and HSE06 by 0.07 eV, against 0.12 eV for guessing no preference. Arsenic was tested only against Ge, and the values on Si are means over two ordered alloys, of which that with 25% Ge gave P no preference. No measurement tested the segregation energies to the interface itself, the shifts, the offsets, any interstitial, any other dopant or host, or any other sort of junction.", "numerical_checks": "In 13 cases at such junctions, r²SCAN single points in VASP came within 0.02 eV of our DFT code's for one segregation energy each and any shift, and a finer k-mesh moved those by up to 0.02 eV. A longer search found no lower site for that energy. In eight more, with Li, Na, Cu, Br, Tl, Pb, Sc and Cd, r²SCAN in VASP came within 0.03 eV.", "limits": "This is one ordered interface at 0 K, with one dopant atom in each cell. It has no steps, dislocations, vacancies, clusters or second phases, which can dominate a real sample, and nothing tests whether so much of the dopant would dissolve.", "interface": "Calculated figures here are r²SCAN's, unless another method is named. The cell is a coherent (001) superlattice of 27 Å of Si and 28 Å of Si₀.₇₅Ge₀.₂₅, in the diamond structure, at r²SCAN's lattice constant of Si (a = 5.444 Å). The Si₀.₇₅Ge₀.₂₅ is compressed by 0.9% in the plane. The Si₀.₇₅Ge₀.₂₅ is an ordered stand-in for the random alloy, in which every atom has one Ge and three Si neighbours. Its planes come in pairs, alternately of pure Si and half Ge, and it ends at both faces in one plane of pure Si. The atoms and the period were relaxed in r²SCAN from the ideal lattice's sites. No intermixed or stepped interface was tried, and there are no dislocations.", "definitions": "The segregation energy is that of the cell with Bi on the lowest site found at the interface, less that with it on the lowest found in one side's interior, both in place of Ge or Si. It is negative where the dopant prefers the interface, which reaches from about 3.6 Å under the boundary to 2.8 Å over it. The boundary is the height at which Si, below, meets Si₀.₇₅Ge₀.₂₅. The energies in sites count from that lowest site at the interface. Every cell is neutral and has one dopant, so in an interior too the dopants form a sheet. Its carriers can pass to the other side, 1 to 2 nm away, so that reference isn't a bulk crystal's at a set Fermi level. The shift is the rise that the dopant gives to the bands of Si₀.₇₅Ge₀.₂₅ against those of Si, from the electrostatic potential at each side's deep atoms, followed along its slope to the boundary. Only one of the cell's two interfaces is doped. An offset is the edge of Si₀.₇₅Ge₀.₂₅ less that of Si. Bi was also tried as an interstitial, with DFT only where the potential put that near the lowest. Sites that replace different atoms are compared at the chemical potentials that the crystals Si and Si₃Ge set.", "warnings": ["The alloy is one ordered arrangement. In r²SCAN two such alloys on Si departed from a steady trend with Ge by about 0.1 eV in the conduction offset and 0.06 eV in donors' energies, so smaller values needn't have a random alloy's sign."], "dopant_density_in_1e14_per_cm2": 1.69, "segregation_energy_eV": {"from the interior of Si": {"r2SCAN": -0.04, "HSE06": -0.04}, "from the interior of Si₀.₇₅Ge₀.₂₅": {"r2SCAN": 0.0, "HSE06": 0.0}}, "band_offset_shift_eV": {"r2SCAN": null, "HSE06": null}, "lowest_site_at_the_interface": {"relaxed_in": "r2SCAN", "place": "the second atomic layer of Si₀.₇₅Ge₀.₂₅", "sort": "in place of Ge", "height_over_the_boundary_A": 2.1, "neighbours": "3 Si at 2.63 Å and 1 Ge at 2.68 Å", "replaces_atom": 85}, "partition_energy_eV": {"inside Si₀.₇₅Ge₀.₂₅ less inside Si": {"r2SCAN": -0.04, "HSE06": -0.04}}, "band_offsets_eV": {"r2SCAN": {"clean": {"valence": 0.17, "conduction": -0.06}}, "HSE06": {"clean": {"valence": 0.2, "conduction": -0.05}}}, "at_a_lower_density_in_r2SCAN": {"dopant_density_in_1e14_per_cm2": 0.84, "segregation_energy_eV": {"from the interior of Si": -0.04, "from the interior of Si₀.₇₅Ge₀.₂₅": 0.01}, "band_offset_shift_eV": null, "neighbours_at_the_interface": "3 Si at 2.63 Å and 1 Ge at 2.68 Å"}, "sites": [{"relaxed_in": "r2SCAN", "place": "the interior of Si", "sort": "in place of Si", "height_over_the_boundary_A": -14.3, "neighbours": "4 Si at 2.63 to 2.64 Å", "replaces_atom": 37, "counts_as_the_interface": false, "energy_eV": {"r2SCAN": 0.04, "HSE06": 0.04}}, {"relaxed_in": "r2SCAN", "place": "the sixth atomic layer of Si", "sort": "in place of Si", "height_over_the_boundary_A": -7.5, "neighbours": "4 Si at 2.63 to 2.64 Å", "replaces_atom": 57, "counts_as_the_interface": false, "energy_eV": {"r2SCAN": 0.04}}, {"relaxed_in": "r2SCAN", "place": "the third atomic layer of Si", "sort": "in place of Si", "height_over_the_boundary_A": -3.4, "neighbours": "4 Si at 2.64 Å", "replaces_atom": 71, "counts_as_the_interface": true, "energy_eV": {"r2SCAN": 0.02}, "band_offset_shift_eV": {"r2SCAN": null}}, {"relaxed_in": "r2SCAN", "place": "the second atomic layer of Si", "sort": "in place of Si", "height_over_the_boundary_A": -2.0, "neighbours": "4 Si at 2.64 Å", "replaces_atom": 75, "counts_as_the_interface": true, "energy_eV": {"r2SCAN": 0.02, "HSE06": 0.02}, "band_offset_shift_eV": {"r2SCAN": null, "HSE06": null}}, {"relaxed_in": "r2SCAN", "place": "the first atomic layer of Si", "sort": "in place of Si", "height_over_the_boundary_A": -0.7, "neighbours": "4 Si at 2.63 to 2.64 Å", "replaces_atom": 77, "counts_as_the_interface": true, "energy_eV": {"r2SCAN": 0.06}, "band_offset_shift_eV": {"r2SCAN": null}}, {"relaxed_in": "r2SCAN", "place": "the first atomic layer of Si₀.₇₅Ge₀.₂₅", "sort": "in place of Si", "height_over_the_boundary_A": 0.7, "neighbours": "3 Si at 2.63 Å and 1 Ge at 2.67 Å", "replaces_atom": 81, "counts_as_the_interface": true, "energy_eV": {"r2SCAN": 0.04}, "band_offset_shift_eV": {"r2SCAN": null}}, {"relaxed_in": "r2SCAN", "place": "the second atomic layer of Si₀.₇₅Ge₀.₂₅", "sort": "in place of Ge", "height_over_the_boundary_A": 2.1, "neighbours": "3 Si at 2.63 Å and 1 Ge at 2.68 Å", "replaces_atom": 85, "counts_as_the_interface": true, "energy_eV": {"r2SCAN": 0.0, "HSE06": 0.0}, "band_offset_shift_eV": {"r2SCAN": null, "HSE06": null}}, {"relaxed_in": "r2SCAN", "place": "the interior of Si₀.₇₅Ge₀.₂₅", "sort": "in place of Ge", "height_over_the_boundary_A": 13.1, "neighbours": "3 Si at 2.63 Å and 1 Ge at 2.67 Å", "replaces_atom": 117, "counts_as_the_interface": false, "energy_eV": {"r2SCAN": 0.0, "HSE06": 0.0}}, {"relaxed_in": "r2SCAN", "place": "the interior of Si₀.₇₅Ge₀.₂₅", "sort": "in place of Si", "height_over_the_boundary_A": 13.1, "neighbours": "3 Si at 2.63 Å and 1 Ge at 2.67 Å", "replaces_atom": 119, "counts_as_the_interface": false, "energy_eV": {"r2SCAN": 0.03}}], "change_in_an_electrons_potential_energy": {"about": "In r²SCAN, with the dopant on that lowest site: the median over the other atoms in slices of 4 Å, against the deep atoms of Si.", "height_over_the_boundary_A": [-26, -22, -18, -14, -10, -6, -2, 2, 6, 10, 15, 18, 21, 26], "eV": [0.03, 0.03, 0.02, 0.01, -0.01, -0.07, -0.18, -0.32, -0.19, -0.06, -0.01, 0.01, 0.02, 0.03]}, "why_null": ["For r²SCAN's shift, HSE06's shift, the lower density's shift and a shift in sites: the doped cell has a partly filled band or bent bands, so that the shift depends on where it's read."], "structures": {"about": "Cartesian positions in Å, both relaxed in r²SCAN. The doped one has the lowest site at the interface, and began from PET-MAD's relaxed structure. Atoms count from 1.", "cell": [[7.6995, 0.0, 0.0], [0.0, 7.6995, 0.0], [0.0, 0.0, 54.8742]], "boundary_z": 27.24, "clean": ["Si 3.846 1.933 0.700", "Si -0.004 5.783 0.701", "Si 3.846 5.768 0.700", "Si -0.004 1.918 0.701", "Si 0.004 0.001 2.069", "Si 3.854 3.850 2.068", "Si 3.840 0.001 2.056", "Si -0.010 3.850 2.056", "Si 1.925 0.001 3.429", "Si 5.775 3.850 3.429", "Si 5.769 0.001 3.417", "Si 1.920 3.850 3.417", "Si 1.923 1.928 4.784", "Si 5.772 5.778 4.784", "Si 1.923 5.772 4.784", "Si 5.773 1.923 4.784", "Si 3.848 1.926 6.145", "Si -0.002 5.776 6.145", "Si 3.848 5.774 6.145", "Si -0.002 1.924 6.145", "Si -0.001 0.000 7.507", "Si 3.849 3.850 7.507", "Si 3.847 0.000 7.505", "Si -0.003 3.850 7.505", "Si 1.924 0.000 8.868", "Si 5.773 3.850 8.868", "Si 5.773 0.000 8.866", "Si 1.923 3.850 8.866", "Si 1.923 1.925 10.228", "Si 5.774 5.775 10.228", "Si 1.924 5.774 10.228", "Si 5.773 1.925 10.228", "Si 3.849 1.925 11.589", "Si -0.001 5.775 11.589", "Si 3.849 5.774 11.589", "Si -0.001 1.925 11.589", "Si -0.001 0.000 12.950", "Si 3.849 3.850 12.950", "Si 3.849 0.000 12.950", "Si -0.001 3.850 12.950", "Si 1.924 0.000 14.311", "Si 5.774 3.850 14.311", "Si 5.774 0.000 14.311", "Si 1.924 3.850 14.311", "Si 1.925 1.925 15.672", "Si 5.774 5.775 15.672", "Si 1.924 5.775 15.672", "Si 5.774 1.925 15.671", "Si 3.850 1.925 17.033", "Si 0.000 5.774 17.033", "Si 3.849 5.775 17.033", "Si 0.000 1.926 17.032", "Si 0.000 0.000 18.393", "Si 3.849 3.850 18.392", "Si 3.850 0.000 18.395", "Si 0.001 3.850 18.394", "Si 1.924 0.001 19.754", "Si 5.774 3.850 19.753", "Si 5.776 0.000 19.755", "Si 1.926 3.850 19.755", "Si 1.926 1.924 21.116", "Si 5.776 5.774 21.115", "Si 1.926 5.776 21.115", "Si 5.775 1.927 21.115", "Si 3.851 1.923 22.476", "Si 0.001 5.772 22.476", "Si 3.851 5.778 22.476", "Si 0.001 1.928 22.476", "Si -0.001 0.001 23.831", "Si 3.849 3.851 23.831", "Si 3.854 0.001 23.844", "Si 0.005 3.851 23.844", "Si 1.919 0.001 25.192", "Si 5.769 3.850 25.192", "Si 5.784 0.001 25.205", "Si 1.934 3.850 25.205", "Si 1.928 1.918 26.560", "Si 5.777 5.768 26.560", "Si 1.928 5.782 26.560", "Si 5.777 1.933 26.560", "Si 3.853 1.898 27.918", "Si 0.003 5.748 27.918", "Si 3.853 5.802 27.918", "Si 0.003 1.952 27.918", "Ge -0.027 0.001 29.292", "Ge 3.822 3.850 29.292", "Si 3.879 0.001 29.307", "Si 0.029 3.850 29.307", "Ge 1.944 0.000 30.704", "Ge 5.794 3.849 30.704", "Si 5.760 0.000 30.717", "Si 1.910 3.850 30.717", "Si 1.927 1.941 32.093", "Si 5.776 5.791 32.093", "Si 1.927 5.758 32.093", "Si 5.776 1.908 32.093", "Si 3.851 1.904 33.449", "Si 0.002 5.754 33.448", "Si 3.851 5.795 33.448", "Si 0.002 1.945 33.448", "Ge -0.022 0.000 34.829", "Ge 3.828 3.850 34.829", "Si 3.871 0.000 34.832", "Si 0.022 3.849 34.832", "Ge 1.947 -0.001 36.241", "Ge 5.796 3.849 36.241", "Si 5.756 -0.001 36.242", "Si 1.907 3.849 36.242", "Si 1.925 1.943 37.624", "Si 5.775 5.793 37.624", "Si 1.925 5.755 37.624", "Si 5.775 1.905 37.624", "Si 3.850 1.905 38.979", "Si 0.000 5.754 38.980", "Si 3.850 5.794 38.980", "Si 0.000 1.944 38.980", "Ge -0.022 0.000 40.361", "Ge 3.828 3.849 40.361", "Si 3.869 0.000 40.362", "Si 0.018 3.849 40.363", "Ge 1.946 0.000 41.774", "Ge 5.795 3.850 41.773", "Si 5.754 -0.001 41.772", "Si 1.904 3.850 41.772", "Si 1.923 1.944 43.155", "Si 5.773 5.794 43.155", "Si 1.923 5.755 43.155", "Si 5.773 1.905 43.155", "Si 3.848 1.905 44.511", "Si -0.002 5.756 44.510", "Si 3.848 5.793 44.510", "Si -0.002 1.943 44.511", "Ge -0.023 -0.001 45.893", "Ge 3.827 3.850 45.893", "Si 3.866 -0.001 45.892", "Si 0.017 3.850 45.892", "Ge 1.945 0.000 47.306", "Ge 5.795 3.850 47.306", "Si 5.752 0.000 47.302", "Si 1.901 3.849 47.302", "Si 1.922 1.945 48.687", "Si 5.772 5.795 48.686", "Si 1.922 5.754 48.686", "Si 5.772 1.904 48.686", "Si 3.847 1.909 50.042", "Si -0.003 5.758 50.042", "Si 3.847 5.791 50.042", "Si -0.003 1.941 50.041", "Ge -0.020 0.000 51.430", "Ge 3.830 3.850 51.430", "Si 3.864 0.000 51.417", "Si 0.014 3.850 51.418", "Ge 1.952 0.001 52.843", "Ge 5.801 3.850 52.842", "Si 5.745 0.000 52.828", "Si 1.895 3.850 52.828", "Si 1.921 1.952 54.216", "Si 5.771 5.802 54.217", "Si 1.921 5.748 54.217", "Si 5.771 1.899 54.217"], "doped": ["Si 3.859 1.936 0.703", "Si 0.009 5.786 0.703", "Si 3.859 5.771 0.703", "Si 0.009 1.921 0.703", "Si 0.018 0.004 2.067", "Si 3.867 3.853 2.067", "Si 3.853 0.004 2.054", "Si 0.003 3.853 2.054", "Si 1.938 0.003 3.424", "Si 5.788 3.853 3.424", "Si 5.782 0.003 3.411", "Si 1.932 3.853 3.411", "Si 1.936 1.931 4.775", "Si 5.786 5.781 4.775", "Si 1.936 5.775 4.775", "Si 5.786 1.925 4.775", "Si 3.861 1.929 6.132", "Si 0.012 5.779 6.132", "Si 3.861 5.777 6.132", "Si 0.012 1.927 6.132", "Si 0.014 0.003 7.490", "Si 3.863 3.853 7.490", "Si 3.861 0.003 7.488", "Si 0.011 3.853 7.488", "Si 1.938 0.003 8.847", "Si 5.788 3.853 8.848", "Si 5.787 0.003 8.845", "Si 1.937 3.853 8.846", "Si 1.938 1.928 10.204", "Si 5.788 5.778 10.203", "Si 1.938 5.778 10.204", "Si 5.788 1.927 10.204", "Si 3.863 1.928 11.560", "Si 0.014 5.778 11.561", "Si 3.863 5.778 11.560", "Si 0.014 1.927 11.561", "Si 0.015 0.003 12.919", "Si 3.864 3.853 12.916", "Si 3.864 0.003 12.918", "Si 0.014 3.853 12.918", "Si 1.940 0.003 14.276", "Si 5.788 3.853 14.274", "Si 5.789 0.003 14.276", "Si 1.941 3.853 14.274", "Si 1.942 1.929 15.632", "Si 5.789 5.776 15.632", "Si 1.942 5.777 15.632", "Si 5.789 1.929 15.632", "Si 3.865 1.929 16.992", "Si 0.016 5.775 16.987", "Si 3.865 5.777 16.992", "Si 0.016 1.931 16.987", "Si 0.016 0.004 18.336", "Si 3.866 3.853 18.352", "Si 3.866 0.003 18.348", "Si 0.017 3.853 18.349", "Si 1.935 0.004 19.697", "Si 5.792 3.853 19.708", "Si 5.798 0.004 19.698", "Si 1.940 3.853 19.710", "Si 1.936 1.922 21.062", "Si 5.797 5.784 21.061", "Si 1.936 5.785 21.061", "Si 5.797 1.924 21.061", "Si 3.867 1.914 22.406", "Si 0.017 5.778 22.429", "Si 3.867 5.796 22.405", "Si 0.017 1.929 22.429", "Si 0.014 0.004 23.789", "Si 3.865 3.855 23.722", "Si 3.870 0.005 23.792", "Si 0.020 3.853 23.793", "Si 1.939 0.004 25.150", "Si 5.757 3.854 25.106", "Si 5.795 0.004 25.163", "Si 1.978 3.854 25.117", "Si 1.980 1.943 26.491", "Si 5.757 5.752 26.493", "Si 1.979 5.765 26.492", "Si 5.756 1.956 26.493", "Si 3.867 1.912 27.902", "Si 0.020 5.574 27.754", "Si 3.867 5.796 27.901", "Si 0.020 2.139 27.751", "Bi 0.002 0.008 29.294", "Ge 3.836 3.854 29.291", "Si 3.900 0.004 29.284", "Si 0.041 3.855 29.324", "Ge 2.155 0.005 30.883", "Ge 5.799 3.854 30.719", "Si 5.598 0.005 30.879", "Si 1.930 3.854 30.730", "Si 1.954 1.989 32.164", "Si 5.765 5.759 32.160", "Si 1.953 5.720 32.163", "Si 5.765 1.950 32.160", "Si 3.861 1.939 33.533", "Si 0.009 5.754 33.489", "Si 3.860 5.770 33.533", "Si 0.009 1.955 33.489", "Ge -0.012 0.005 34.869", "Ge 3.840 3.854 34.939", "Si 3.880 0.005 34.880", "Si 0.032 3.854 34.883", "Ge 1.954 0.005 36.288", "Ge 5.823 3.854 36.314", "Si 5.766 0.005 36.288", "Si 1.903 3.854 36.313", "Si 1.928 1.943 37.678", "Si 5.790 5.805 37.677", "Si 1.929 5.766 37.677", "Si 5.790 1.904 37.677", "Si 3.860 1.908 39.023", "Si 0.010 5.766 39.034", "Si 3.859 5.801 39.023", "Si 0.010 1.943 39.035", "Ge -0.011 0.005 40.417", "Ge 3.838 3.855 40.400", "Si 3.879 0.005 40.406", "Si 0.029 3.855 40.406", "Ge 1.959 0.005 41.818", "Ge 5.804 3.855 41.813", "Si 5.762 0.005 41.817", "Si 1.916 3.855 41.811", "Si 1.936 1.951 43.192", "Si 5.783 5.798 43.193", "Si 1.936 5.758 43.193", "Si 5.783 1.911 43.193", "Si 3.859 1.912 44.545", "Si 0.010 5.760 44.543", "Si 3.859 5.797 44.546", "Si 0.010 1.949 44.543", "Ge -0.011 0.005 45.922", "Ge 3.839 3.854 45.925", "Si 3.878 0.005 45.922", "Si 0.029 3.854 45.921", "Ge 1.957 0.005 47.331", "Ge 5.808 3.854 47.332", "Si 5.764 0.005 47.327", "Si 1.913 3.854 47.329", "Si 1.934 1.950 48.708", "Si 5.784 5.800 48.708", "Si 1.934 5.759 48.708", "Si 5.784 1.908 48.708", "Si 3.859 1.913 50.059", "Si 0.009 5.763 50.060", "Si 3.859 5.795 50.059", "Si 0.009 1.945 50.060", "Ge -0.008 0.004 51.445", "Ge 3.842 3.854 51.444", "Si 3.876 0.004 51.431", "Si 0.026 3.854 51.431", "Ge 1.964 0.004 52.853", "Ge 5.813 3.854 52.853", "Si 5.757 0.004 52.838", "Si 1.908 3.854 52.838", "Si 1.933 1.956 54.223", "Si 5.783 5.805 54.223", "Si 1.933 5.752 54.223", "Si 5.783 1.902 54.223"]}, "run_times": ["r²SCAN relaxation in our DFT code, 28 runs (160 to 320 atoms): 84 to 279 s each on 16 vCPUs (AMD EPYC).", "search of the dopant's sites with the learned potential PET-MAD (160 atoms): 316 s on 16 vCPUs (Intel Xeon).", "r²SCAN single point in our DFT code, 31 runs (2 to 160 atoms): 4 to 620 s each on 16 vCPUs (AMD EPYC).", "run in our DFT code that needed a larger machine (160 atoms): 154 s on 16 vCPUs (AMD EPYC).", "HSE06 single point in our DFT code (160 atoms): 221 s on 60 vCPUs (Intel Xeon).", "HSE06 single point in our DFT code, 4 runs (160 atoms): 157 to 223 s each on 32 vCPUs (AMD EPYC).", "HSE06 single point in our DFT code, 7 runs (2 to 160 atoms): 7 to 144 s each on 16 vCPUs (AMD EPYC).", "r²SCAN single point in our DFT code (320 atoms): 322 s on 60 vCPUs (Intel Xeon).", "r²SCAN single point in our DFT code, 3 runs (320 atoms): 262 to 351 s each on 32 vCPUs (AMD EPYC).", "r²SCAN band edges of a bulk crystal in our DFT code, 4 runs (2 to 8 atoms): 4 to 18 s each on 16 vCPUs (AMD EPYC).", "HSE06 band edges of a bulk crystal in our DFT code, 2 runs (2 to 8 atoms): 6 to 17 s each on 16 vCPUs (AMD EPYC)."]}